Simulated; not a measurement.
{"formula": "Na4Y3TiS8", "space_group": "R-3m", "property": "effective masses", "method": {"name": "r²SCAN without spin–orbit coupling or phonons, as the bare bands' conductivity masses, averaged over each edge's carriers at 300 K", "program": "The DFT code and BoltzTraP2 26.3.1"}, "notes": ["A carrier's mass is the harmonic mean over directions.", "The distance to the next band is the least at one k-point, among the states within 0.1 eV of the edge.", "The masses are averaged over magnetic domains.", "The moments are held in their order, which a real crystal may have lost at 300 K. Another order, even of nearly the same energy, can halve or double a heavy mass.", "Values are capped at 50 mₑ. A heavier mass is only rough, and the interpolation's noise can make it far too light.", "The calculated cell is nearly 8 copies of a smaller one. That folds the bands, so the next band can be the same one, brought from another wavevector.", "The remaining notes are on the crystal's structure and ground state.", "r²SCAN can choose the wrong magnetic order, or give one to a crystal that really has none."], "caution": "Some of these results are doubtful; see the notes after them.", "structure": {"cell": {"a": 7.794, "c": 19.823}, "sites": [["Na", "3a", 0, 0, 0], ["Na", "9e", 0.5, 0, 0], ["Y", "9d", 0.5, 0, 0.5], ["Ti", "3b", 0, 0, 0.5], ["S", "6c", 0, 0, 0.244], ["S", "18h", 0.1583, 0.8417, 0.5738]], "relaxed_in": "r²SCAN", "starting_structure": "a calculated one from the Alexandria database"}, "values": {"electron_mass_mₑ": 3.1, "electron_masses_by_direction_mₑ": {"in the ab plane": 3.2, "along c": 2.8}, "electron_density_of_states_mass_mₑ": 3.8, "effective_density_of_conduction_states_at_300_K_per_cm3": 1.8e+20, "distance_to_the_next_conduction_band_of_its_spin_eV": 0.0, "hole_mass_mₑ": 6.3, "hole_masses_by_direction_mₑ": {"in the ab plane": 4.2, "along c": "over 50"}, "hole_density_of_states_mass_mₑ": 8.6, "effective_density_of_valence_states_at_300_K_per_cm3": 6.4e+20, "distance_to_the_next_valence_band_of_its_spin_eV": 1.41}, "ground_state": {"method": "r²SCAN", "program": "dft", "energy_above_hull_meV_per_atom": 32, "magnetic_order": "antiferromagnetic", "kind_of_order_is_decided_in_this_method": false}, "notes_on_the_results": {"notes": ["Holes: 4.21 mₑ in the ab plane and 430 along c, with a harmonic mean of 6.29. Their density-of-states mass, with all bands and valleys, is 8.63 mₑ. At the edge's own wavevector, the next band of its spin lies 1.80 eV lower. Among the states within 0.1 eV of the edge, that vertical distance falls to about 1.41 eV.", "The gap of these bands, 0.60 eV, is well under HSE06's, 2.19, but HSE06 can overstate the gaps of such compounds, so either may be the nearer.", "The real crystal may be a metal, without these band edges.", "The remaining notes are on the crystal's structure and ground state.", "The magnetic order is undecided, since the lowest states are too close to rank with confidence.", "The gap depends on the order: in r²SCAN and on the same k-points, another state, with a net moment of 1.0 μB per formula unit, has a gap that is 0.12 eV narrower.", "In its magnetic order, a distortion shifts atoms by up to 0.03 Å, which is averaged out in the structure that is given.", "Without a U, the gap in r²SCAN of a compound with moments on an open d shell can be several times too narrow."], "on_the_method": {"known_error": "We have no test on magnets or on bands as narrow as its electrons' and holes', whose masses depend strongly on the functional, and whose real carriers often hop as small polarons."}}, "run_times": {"this_property": ["r²SCAN single point with band energies, 6 runs (32 atoms, 64 k-points, spin-polarised): from 50 s (bands at 25 k-points) to 5.8 min (bands at 320 k-points) on 16 vCPUs, summing to 16 min.", "BoltzTraP2, band interpolation and Boltzmann transport (32 atoms, 8 bands, 270 irreducible k-points): 3 s on 4 vCPUs (Intel Xeon).", "Together these used 4.2 vCPU-hours."]}}